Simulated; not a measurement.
{"formula": "Cr7C3", "space_group": "Pnma", "property": "a calculation that gave no result", "of": "relaxed structure and ground state", "method": {"name": "r²SCAN", "program": "ABINIT 10.8.3", "in_general": "The crystal is relaxed with density functional theory in ABINIT, a plane-wave PAW code, using r²SCAN, a meta-GGA functional, with spin. DFT starts from a learned potential's guess (PET-MAD or PET-OMat) where that lies near the starting structure, and from the starting structure too where the guess goes far. A few collinear magnetic orders are tried wherever a moment survives, and the relaxation keeps the starting symmetry unless such an order lowers it. All this is at 0 K, for perfectly ordered crystals, without zero-point energy, spin–orbit coupling, a Hubbard U or long-range dispersion forces. ABINIT's PAW files are the JTH set, which was made with PBE."}, "notes": ["Its times may leave out other runs that it had begun."], "structure": {"relaxed_in": null, "starting_structure": "a measured one from the Crystallography Open Database", "before_relaxation": {"space_group": "Pnma", "cell": {"a": 4.526, "b": 7.01, "c": 12.142}, "sites": [["Cr", "4c", 0.057, 0.25, 0.126], ["Cr", "4c", 0.25, 0.25, 0.706], ["Cr", "4c", 0.261, 0.25, 0.916], ["Cr", "8d", 0.056, 0.064, 0.311], ["Cr", "8d", 0.25, 0.065, 0.521], ["C", "4c", 0.459, 0.25, 0.062], ["C", "8d", 0.028, 0.029, 0.842]]}}, "notes_on_the_results": {"notes": ["It was stopped before it finished."]}, "run_times": {"this_calculation": ["The learned potential PET-OMat, first guess at the structure, which DFT may not use (40 atoms): 16 s on 4 vCPUs (AMD EPYC).", "ABINIT, r²SCAN single point (40 atoms, 12 k-points, spin-polarised, light settings): 2.2 h on 16 vCPUs (Intel Xeon).", "The learned potential PET-OMat, finite-difference Hessian to precondition DFT's relaxation (40 atoms): 13 s on 4 vCPUs (AMD EPYC).", "ABINIT, r²SCAN relaxation, unfinished (40 atoms, 60 k-points, spin-polarised): 8.0 h on 16 vCPUs (Intel Xeon).", "Together these used 163 vCPU-hours."]}}